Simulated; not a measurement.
{"material": "amorphous Hf₆₃Si₃₀Zr₇ oxide", "family": "amorphous high-κ oxides", "design": {"base": "Hf", "second": "Zr", "second_percent": 7, "third": "Si", "third_percent": 30, "fourth": null, "fourth_percent": 0, "nitrogen": 0}, "nominal_atomic_percent": {"Hf": 21.0, "O": 66.67, "Si": 10.0, "Zr": 2.33}, "method": "One cell of this glass, which learned potentials quenched from the melt and DFT then relaxed. One cell's values scatter about the glass's. Springs kept the hot anions from pairing. So fast a quench leaves more disorder than a real glass has, and the composition may really crystallise or unmix. VASP then calculated the cells in r²SCAN+rVV10 at one k-point, without spin. A cell counts as relaxed if no force is over 0.15 eV/Å. A learned potential proposes how the ions follow a strain or a field, and directions in which it slides are pinned. That can leave one cell's modulus a fifth too high. The moduli are Voigt's averages, an upper bound. Neighbours are counted within 1.32 times the cation's usual distance to its three nearest anions, and their means are over the cations. The mean bond length averages each kind of bond's median. The formation energy is from the elements' crystals and molecules, whose runs had their own cutoff and k-meshes, with no correction. The electrons' responses are plain r²SCAN's. The spectrum is of independent electrons on a finer mesh, with the empty bands raised by HSE06's shift. Tauc's line is fitted where α is 30,000 to 200,000 per cm, and no gap is given where it ends well below the cells' lowest transitions. The index is at 633 nm, from ε∞ in a finite field, with that spectrum's dispersion.", "check_against_measurements": {"summary": "Against measurements on dense films and bulk glasses of oxides and oxynitrides, this method's mean error, and its root-mean-square error in a change, were: density 1% low and 5% (45 cases); Young's modulus 18% low and 21% (29 cases); index 1% high and 3% (34 cases); dielectric constant κ 3% low and 37% (76 cases); Tauc gap 13% low and 23% (31 cases, and 1 with no value). Over amorphous materials of all sorts, they were 1% high and 2% for 50 bond lengths, and 1% high and 13% for 53 coordination numbers. No formation energy or thermal conductivity was compared.", "properties": {"density": {"bar": "met", "least_change_taken_as_resolved": "12%"}, "Young's modulus": {"bar": "missed, with an error in a change of 21% (23% among films), against a bar of 11% and 64% for predicting no change", "least_change_taken_as_resolved": "26%"}, "refractive index": {"bar": "missed, with an error in a change of 4.1% among films, against a bar of 3.5% and 19% for predicting no change", "least_change_taken_as_resolved": "7%"}, "dielectric constant κ": {"bar": "missed, with an error in a change of 37% (45% among films), against a bar of 15% and 90% for predicting no change", "least_change_taken_as_resolved": "57%"}, "Tauc gap": {"bar": "missed, with an error in a change of 23%, against a bar of 9% and 39% for predicting no change", "least_change_taken_as_resolved": "26%"}, "mean bond length": {"bar": "missed, with an error in a change of 2.7% among films, against a bar of 2% and 22% for predicting no change", "least_change_taken_as_resolved": "4%"}, "mean coordination number": {"bar": "missed, with an error in a change of 13% (15% among films), against a bar of 10% and 69% for predicting no change", "least_change_taken_as_resolved": "17%"}}}, "atoms_in_the_cell": {"Hf": 21, "O": 66, "Si": 10, "Zr": 2}, "density_g_per_cm3": 7.323, "youngs_modulus_gpa": 130.528, "mean_coordination": 5.848, "mean_bond_length_angstrom": 2.011, "formation_energy_ev_per_atom": -3.464, "static_dielectric_constant": 14.203, "refractive_index": 1.959, "tauc_gap_ev": 5.597, "bulk_modulus_gpa": 103.632, "shear_modulus_gpa": 50.589, "electronic_dielectric_constant": 3.742, "hse06_gap_between_levels_at_gamma_ev": 5.194, "failures": [], "structure_from_the_learned_potential": {"cubic_cell_side_angstrom": 10.627, "positions_angstrom": {"Hf": [[6.291, 4.395, 0.903], [6.78, 0.736, 9.21], [2.647, 3.179, 5.854], [0.803, 9.894, 8.534], [0.07, 0.851, 3.986], [4.282, 2.849, 8.548], [1.836, 8.156, 3.759], [1.431, 7.297, 0.462], [8.948, 8.949, 3.941], [4.623, 5.571, 5.635], [1.799, 0.962, 0.656], [3.12, 4.127, 2.382], [9.154, 6.702, 1.626], [3.916, 9.402, 9.887], [2.862, 10.394, 6.227], [1.19, 6.747, 6.647], [6.051, 0.427, 5.111], [10.531, 4.806, 4.515], [4.955, 1.361, 1.242], [5.857, 8.221, 7.384], [9.84, 2.641, 9.326]], "O": [[3.019, 9.952, 4.025], [3.842, 7.366, 10.067], [3.967, 6.952, 4.116], [1.977, 1.458, 4.623], [5.065, 0.692, 3.185], [6.646, 2.278, 0.394], [9.946, 4.974, 2.322], [4.504, 3.861, 6.797], [0.246, 9.411, 4.226], [2.88, 2.546, 10.076], [7.088, 4.971, 7.143], [3.115, 1.857, 2.413], [4.505, 6.702, 7.661], [8.54, 0.949, 10.144], [0.723, 3.927, 9.223], [7.144, 0.322, 7.042], [7.21, 3.278, 2.566], [8.109, 8.501, 1.971], [6.153, 7.112, 5.753], [2.162, 5.252, 0.672], [2.999, 1.846, 7.389], [5.841, 4.533, 9.531], [1.907, 6.788, 8.624], [9.901, 2.51, 3.104], [9.245, 10.04, 7.917], [4.179, 1.276, 5.262], [7.473, 5.9, 1.035], [9.945, 5.928, 6.272], [1.268, 3.981, 3.154], [5.818, 9.4, 9.116], [9.096, 0.374, 5.31], [8.957, 0.154, 2.813], [2.923, 9.771, 8.225], [0.567, 0.939, 9.651], [6.576, 10.534, 1.252], [4.715, 5.623, 1.961], [0.824, 0.445, 2.18], [9.273, 1.973, 7.514], [10.543, 8.06, 7.858], [3.279, 4.699, 9.143], [3.557, 10.519, 0.871], [6.271, 4.893, 4.529], [9.567, 2.966, 0.763], [0.712, 3.517, 5.741], [2.612, 5.356, 6.326], [4.563, 3.341, 1.223], [6.863, 9.579, 3.879], [4.97, 9.68, 6.316], [8.58, 4.239, 4.761], [2.167, 8.378, 5.928], [4.835, 1.018, 9.68], [1.679, 9.225, 10.363], [6.865, 2.204, 4.907], [8.652, 8.35, 5.886], [5.448, 8.226, 2.071], [10.235, 6.836, 10.607], [7.729, 7.759, 8.082], [1.069, 6.483, 4.516], [3.71, 4.08, 4.274], [2.93, 7.661, 2.005], [0.979, 0.077, 6.778], [1.289, 3.034, 0.995], [8.801, 6.88, 3.822], [8.386, 3.974, 9.232], [6.392, 2.511, 8.217], [0.446, 7.756, 2.192]], "Si": [[7.192, 3.595, 4.18], [7.004, 4.07, 8.451], [3.438, 0.91, 3.759], [3.433, 6.323, 8.857], [9.027, 8.446, 7.457], [8.768, 0.632, 6.853], [6.688, 9.235, 2.245], [2.007, 3.979, 10.19], [0.01, 3.521, 1.997], [4.374, 7.103, 2.542]], "Zr": [[8.317, 1.563, 1.548], [7.944, 6.097, 5.652]]}}, "structure_relaxed_by_dft": {"cubic_cell_side_angstrom": 10.61, "positions_angstrom": {"Hf": [[6.279, 4.386, 0.875], [6.778, 0.728, 9.208], [2.641, 3.171, 5.851], [0.801, 9.888, 8.517], [0.069, 0.898, 4.032], [4.281, 2.836, 8.548], [1.83, 8.156, 3.768], [1.432, 7.298, 0.461], [8.97, 8.942, 3.922], [4.619, 5.553, 5.636], [1.79, 0.944, 0.655], [3.132, 4.114, 2.379], [9.132, 6.699, 1.609], [3.92, 9.406, 9.875], [2.862, 10.377, 6.222], [1.181, 6.73, 6.649], [6.037, 0.411, 5.105], [10.508, 4.788, 4.502], [4.949, 1.362, 1.239], [5.846, 8.203, 7.371], [9.824, 2.635, 9.302]], "O": [[3.029, 9.926, 4.016], [3.844, 7.362, 10.063], [3.945, 6.933, 4.117], [1.997, 1.451, 4.61], [5.071, 0.674, 3.18], [6.637, 2.268, 0.363], [9.928, 4.977, 2.308], [4.49, 3.85, 6.8], [0.272, 9.436, 4.224], [2.876, 2.523, 10.071], [7.058, 4.96, 7.112], [3.129, 1.86, 2.408], [4.495, 6.687, 7.65], [8.541, 0.952, 10.131], [0.725, 3.917, 9.205], [7.115, 0.29, 7.036], [7.182, 3.259, 2.553], [8.106, 8.498, 1.957], [6.137, 7.109, 5.732], [2.163, 5.257, 0.668], [2.99, 1.833, 7.381], [5.81, 4.514, 9.492], [1.909, 6.783, 8.626], [9.888, 2.539, 3.118], [9.221, 10.018, 7.909], [4.185, 1.283, 5.254], [7.447, 5.901, 1.03], [9.928, 5.898, 6.269], [1.277, 4.002, 3.144], [5.817, 9.376, 9.098], [9.069, 0.361, 5.303], [8.958, 0.165, 2.818], [2.911, 9.762, 8.218], [0.559, 0.952, 9.623], [6.573, 10.527, 1.248], [4.712, 5.616, 1.959], [0.816, 0.506, 2.204], [9.217, 1.972, 7.502], [10.538, 8.051, 7.843], [3.273, 4.683, 9.133], [3.552, 10.499, 0.89], [6.244, 4.882, 4.512], [9.572, 2.958, 0.76], [0.679, 3.444, 5.695], [2.583, 5.317, 6.318], [4.56, 3.342, 1.199], [6.871, 9.564, 3.877], [4.95, 9.663, 6.302], [8.556, 4.242, 4.739], [2.167, 8.361, 5.934], [4.822, 0.989, 9.67], [1.676, 9.24, 10.356], [6.862, 2.193, 4.909], [8.658, 8.336, 5.867], [5.436, 8.221, 2.076], [10.224, 6.83, 10.572], [7.719, 7.714, 8.05], [1.046, 6.487, 4.524], [3.709, 4.061, 4.274], [2.916, 7.655, 2.004], [0.962, 0.081, 6.75], [1.309, 3.043, 1.002], [8.793, 6.868, 3.805], [8.353, 3.964, 9.234], [6.38, 2.491, 8.196], [0.428, 7.765, 2.195]], "Si": [[7.171, 3.582, 4.17], [6.987, 4.055, 8.42], [3.444, 0.905, 3.75], [3.436, 6.31, 8.859], [9.018, 8.421, 7.444], [8.733, 0.621, 6.844], [6.683, 9.226, 2.246], [2.006, 3.967, 10.183], [0.022, 3.528, 1.991], [4.362, 7.095, 2.543]], "Zr": [[8.314, 1.567, 1.551], [7.932, 6.098, 5.627]]}}, "run_times": ["melt and quench on the learned potential PET-MAD-S 1.6 (with VASP's single points, to correct its pressure), 6 runs (99 to 102 atoms): 4,678 to 7,222 s each on 4 vCPUs (AMD EPYC, Intel Xeon).", "r²SCAN+rVV10 relaxation in VASP, 6 runs (99 to 102 atoms): 303 to 609 s each on 16 vCPUs (AMD EPYC, Intel Xeon).", "r²SCAN response to a field in VASP, 4 runs (99 to 102 atoms): 1,027 to 2,019 s each on 16 vCPUs (AMD EPYC, Intel Xeon).", "r²SCAN+rVV10 force constants in VASP, 4 runs (99 to 102 atoms): 677 to 1,091 s each on 16 vCPUs (AMD EPYC).", "r²SCAN+rVV10 elastic constants in VASP, 6 runs (99 to 102 atoms): 708 to 1,473 s each on 16 vCPUs (AMD EPYC, Intel Xeon).", "HSE06 levels in VASP, 4 runs (99 to 102 atoms): 166 to 246 s each on 16 vCPUs (AMD EPYC).", "r²SCAN optical spectrum in VASP, 4 runs (99 to 102 atoms): 507 to 865 s each on 16 vCPUs (AMD EPYC, Intel Xeon)."]}